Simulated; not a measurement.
{"formula": "Ba4PdBi8", "space_group": "Pmm2", "property": "electric field gradients and quadrupole couplings", "method": {"name": "r²SCAN+rVV10", "program": "our DFT code", "known_error": "In our tests on 74 crystals, 83 quadrupole couplings of various elements lay typically 10% from the measured ones, and within 25% four times in five, though small ones can be far off."}, "notes": ["The gradients are for atoms at rest. Vzz is the tensor's principal value of largest size. A coupling is the size of eQVzz/h, for the isotope's tabulated quadrupole moment Q (Stone, IAEA, INDC(NDS)-0833, 2021, and for Bi arXiv:2503.19488). A site's number counts its element's sites in the structure's order. The gradients are calculated with harder PAW data than usual, which can change the gradients at elements other than Bi by about a tenth.", "Spin–orbit coupling is left out, which can move the gradients at and beside Bi. In our tests it moved some heavy elements' by next to nothing, and Bi's in Bi₂Se₃ by over half.", "The gradient at Pd is what is left of large parts that cancel. In our repeats of gradients over 0.3 × 10²¹ V/m² that passed our other checks, our DFT code's and VASP's sizes differed by over a quarter at 3 of 36 sites of Pd and 12 of 55 of Pt."], "caution": "Some of these results are doubtful; see the notes after them.", "structure": {"cell": {"a": 4.764, "b": 5.046, "c": 18.794}, "sites": [["Ba", "1a", 0, 0, 0], ["Ba", "1b", 0, 0.5, 0.4908], ["Ba", "1c", 0.5, 0, 0.205], ["Ba", "1d", 0.5, 0.5, 0.7016], ["Pd", "1a", 0, 0, 0.7871], ["Bi", "1a", 0, 0, 0.3536], ["Bi", "1a", 0, 0, 0.6399], ["Bi", "1b", 0, 0.5, 0.1567], ["Bi", "1b", 0, 0.5, 0.8568], ["Bi", "1c", 0.5, 0, 0.5327], ["Bi", "1c", 0.5, 0, 0.8557], ["Bi", "1d", 0.5, 0.5, 0.0486], ["Bi", "1d", 0.5, 0.5, 0.3425]], "relaxed_in": "r²SCAN+rVV10", "starting_structure": "a calculated one from the Alexandria database"}, "values": {"sites": {"Ba1": {"Vzz_1e21_V_per_m2": -3.22, "asymmetry": 0.83, "isotope": "137Ba", "quadrupole_coupling_size_MHz": 18.4, "highest_NQR_line_MHz": 10.2}, "Ba2": {"Vzz_1e21_V_per_m2": -0.83, "asymmetry": 0.25, "isotope": "137Ba", "quadrupole_coupling_size_MHz": 4.75, "highest_NQR_line_MHz": 2.4}, "Ba3": {"Vzz_1e21_V_per_m2": 0.62, "asymmetry": 0.5, "isotope": "137Ba", "quadrupole_coupling_size_MHz": 3.56, "highest_NQR_line_MHz": 1.85}, "Ba4": {"Vzz_1e21_V_per_m2": -1.94, "asymmetry": 0.26, "isotope": "137Ba", "quadrupole_coupling_size_MHz": 11.1, "highest_NQR_line_MHz": 5.61}, "Pd": {"Vzz_1e21_V_per_m2": -0.85, "asymmetry": 0.85, "isotope": "105Pd", "quadrupole_coupling_size_MHz": 13.6, "highest_NQR_line_MHz": 3.69}, "Bi1": {"Vzz_1e21_V_per_m2": -89.6, "asymmetry": 0.01, "Vzz_axis": "along c", "isotope": "209Bi", "quadrupole_coupling_size_MHz": 914, "highest_NQR_line_MHz": 152}, "Bi2": {"Vzz_1e21_V_per_m2": -79.3, "asymmetry": 0.32, "Vzz_axis": "along b", "isotope": "209Bi", "quadrupole_coupling_size_MHz": 809, "highest_NQR_line_MHz": 134}, "Bi3": {"Vzz_1e21_V_per_m2": -103, "asymmetry": 0.04, "Vzz_axis": "along b", "isotope": "209Bi", "quadrupole_coupling_size_MHz": 1050, "highest_NQR_line_MHz": 175}, "Bi4": {"Vzz_1e21_V_per_m2": -63.3, "asymmetry": 0.01, "Vzz_axis": "along c", "isotope": "209Bi", "quadrupole_coupling_size_MHz": 646, "highest_NQR_line_MHz": 108}, "Bi5": {"Vzz_1e21_V_per_m2": -106, "asymmetry": 0.13, "Vzz_axis": "along b", "isotope": "209Bi", "quadrupole_coupling_size_MHz": 1081, "highest_NQR_line_MHz": 180}, "Bi6": {"Vzz_1e21_V_per_m2": -61.7, "asymmetry": 0.84, "Vzz_axis": "along c", "isotope": "209Bi", "quadrupole_coupling_size_MHz": 629, "highest_NQR_line_MHz": 98.6}, "Bi7": {"Vzz_1e21_V_per_m2": -91.6, "asymmetry": 0.02, "Vzz_axis": "along b", "isotope": "209Bi", "quadrupole_coupling_size_MHz": 935, "highest_NQR_line_MHz": 156}, "Bi8": {"Vzz_1e21_V_per_m2": -94.0, "asymmetry": 0.04, "Vzz_axis": "along c", "isotope": "209Bi", "quadrupole_coupling_size_MHz": 959, "highest_NQR_line_MHz": 160}}}, "ground_state": {"method": "r²SCAN+rVV10", "program": "our DFT code", "energy_above_hull_meV_per_atom": 31, "magnetic_order": "none"}, "notes_on_the_results": {"notes": ["At Bi1, a coarser mesh of k-points changes the gradient by 7%.", "At Bi8, a coarser mesh of k-points changes the gradient by 6%.", "By Löwdin's projections, Bi3's p orbital along the axis of Vzz holds 1.39 electrons, and the two across it 0.95 each on average; Bi5's p orbital along the axis of Vzz holds 1.39 electrons, and the two across it 0.93 each on average; Bi8's p orbital along the axis of Vzz holds 1.35 electrons, and the two across it 0.98 each on average. These counts move charge from anions to cations, so they compare only between sites with like neighbours, and to about 0.03 electron. In our tests such counts followed large changes of a gradient, but not always those of about 10%.", "At Ba1, Ba2, Ba3, Ba4 and Pd, a coarser mesh of k-points may change the gradient by up to a quarter, or by 0.04 × 10²¹ V/m² where it is small.", "Where the asymmetry is near 1, Vzz's sign and axis say little."]}, "run_times": {"this_property": ["Our DFT code, r²SCAN+rVV10 single point with electric field gradients, 2 runs (13 atoms, 800 eV cutoff): 1.7 min (196 k-points) and 2.5 min (462 k-points) on 16 vCPUs (AMD EPYC).", "Our DFT code, r²SCAN+rVV10 single point (13 atoms, 196 k-points): 39 s on 16 vCPUs (AMD EPYC).", "Together these used 78 vCPU-minutes."]}}